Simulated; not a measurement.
{"formula": "LiIn", "space_group": "Fd-3m", "property": "relaxed structure and ground state", "method": {"name": "PBE+D3", "program": "dft", "in_general": "The crystal is relaxed with density functional theory in a plane-wave PAW code, using PBE+D3, with spin. That is PBE, a GGA functional, with the D3(BJ) correction for dispersion forces. DFT starts from a learned potential's guess (PET-MAD or PET-OMat) where that lies near the starting structure, and from the starting structure too where the guess goes far. A few collinear magnetic orders are tried wherever a moment survives, and the relaxation keeps the starting symmetry unless such an order lowers it. All this is at 0 K, for perfectly ordered crystals, without zero-point energy, spin–orbit coupling or a Hubbard U."}, "structure": {"origin_choice": 2, "cell": {"a": 6.75}, "sites": [["Li", "8a", 0.125, 0.125, 0.125], ["In", "8b", 0.375, 0.375, 0.375]], "relaxed_in": "PBE+D3", "starting_structure": "a measured one from the Crystallography Open Database", "before_relaxation": {"space_group": "Fd-3m", "origin_choice": 2, "cell": {"a": 6.786}, "sites": [["Li", "8a", 0.125, 0.125, 0.125], ["In", "8b", 0.375, 0.375, 0.375]]}}, "values": {"volume_Å3_per_atom": 19.22, "density_g_per_cm3": 5.26, "formation_energy_eV_per_atom": -0.306, "band_gap_eV": 0.0, "magnetic_order": "none"}, "measured": ["Measured at an unlisted temperature: a = 6.786 Å (Zeitschrift für Physikalische Chemie, Abteilung B: Chemie der Elementarprozesse, Aufbau der Materie 20, 245, 1933; COD 1539527). Cells that old were often given in kX units, and so may be 0.2% too short. The relaxed volume is 1.6% smaller."], "notes_on_the_results": {"notes": ["Relaxed LiIn: space group Fd-3m, 4 atoms in the primitive cell, 19.22 Å³ per atom, 5.26 g/cm³", "Neighbours: Li has 4 Li at 2.92 Å and 10 In (4 at 2.92 and 6 at 3.37 Å). In has 10 Li (4 at 2.92 and 6 at 3.37 Å) and 4 In at 2.92 Å.", "Formation energy: −0.306 eV per atom, from bcc Li (space group Im-3m) and fcc In (space group Fm-3m, not its usual form).", "Magnetism: no moments survive from a start with parallel spins.", "Band gap (PBE+D3): none, so it is a metal. Its electrons could fill whole bands, but these overlap the next by at least 0.74 eV. The density of states at the Fermi level, averaged over about 0.1 eV, is 0.20 per eV per atom."]}, "run_times": {"this_calculation": ["PBE+D3 single point, 3 runs (4 atoms): from 1 s (432 k-points, light settings) to 2 s (432 k-points, spin-polarised, light settings) on 4 vCPUs (Intel Xeon), summing to 5 s.", "PBE+D3 relaxation, 2 runs (4 atoms): 5 s (8×8×8 k-mesh, 5 steps) and 11 s (14×14×14 k-mesh, 4 steps) on 4 vCPUs (Intel Xeon).", "PBE+D3 single point with band energies (4 atoms, 8×8×8 k-mesh, bands at 108 k-points): 3 s on 4 vCPUs (Intel Xeon).", "s-dftd3, D3 dispersion energies at several volumes (4 atoms): 1 s on 4 vCPUs (AMD EPYC).", "Together these used 1.7 vCPU-minutes."]}}